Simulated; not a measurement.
{"formula": "C18H32MnN2O8P2", "space_group": "P-1", "property": "orbital make-up of the electronic states", "method": {"name": "r²SCAN+rVV10, with Löwdin's projections of the states", "program": "our DFT code", "known_error": "In our tests on 61 crystals, our DFT code and VASP agreed within 0.05 eV on a centre and 1 point on a share nine times in ten, but another choice of orbitals often changes a share by 10 to 60% of itself, and typically moves a centre by 0.1 eV, or by 0.3 for an early metal's d and 0.7 for a metal's p."}, "notes": ["Our DFT code projects the states on free atoms' orbitals, made orthogonal by Löwdin's method, and our own script averages over energy, so counts and shares are approximate.", "A shell's centre is the mean energy of the middle 80% of its filled states, over all its element's atoms, and its marks are the means around their 10% and 90% points. Its count includes its share of the bonds, so a formally empty shell has one too.", "Energies are from the valence-band top, and states are counted down to −12 eV. A shell may have gaps between its marks, so its centre is a mean and needn't be a level. Weight in a distant band can pull a mark far out, and the centre too.", "The shares of the highest filled and the lowest empty state are means over any states that are degenerate with them. Those within 0.3 eV can differ, since a flatter band nearby can outweigh that state.", "The rest of the states lies in shells that aren't named, such as most elements' outer s, or in no orbital, as between the atoms. Most metals' empty p shells aren't projected on, so their neighbours' counts and shares take in part of that weight.", "The remaining notes are on the crystal's structure and ground state.", "Without a U, the gap in r²SCAN+rVV10 of a compound with moments on an open d shell can be several times too narrow.", "r²SCAN+rVV10 can choose the wrong magnetic order, or give one to a crystal that really has none."], "caution": "Some of these results are doubtful; see the notes after them.", "values": {"filled_shells": {"N 2p": {"electrons_per_atom": 3.2, "centre_eV": -5.54, "lower_mark_eV": -8.9, "upper_mark_eV": -3.2}, "H 1s": {"electrons_per_atom": 0.6, "centre_eV": -6.63, "lower_mark_eV": -10.0, "upper_mark_eV": -4.2}, "Mn 3d": {"electrons_per_atom": 5.2, "centre_eV": -1.81, "lower_mark_eV": -4.9, "upper_mark_eV": -0.1}, "C 2p": {"electrons_per_atom": 2.8, "centre_eV": -6.11, "lower_mark_eV": -9.4, "upper_mark_eV": -3.3}, "P 3p": {"electrons_per_atom": 1.3, "centre_eV": -7.16, "lower_mark_eV": -10.6, "upper_mark_eV": -4.1}, "O 2p": {"electrons_per_atom": 5.0, "centre_eV": -5.15, "lower_mark_eV": -9.3, "upper_mark_eV": -2.9}}, "shares_within_0.3_eV_of_the_valence_band_top_percent": {"Mn 3d": 65, "N 2p": 12, "O 2p": 11, "C 2p": 3, "H 1s": 1, "P 3p": 1, "the rest": 8}, "shares_within_0.3_eV_of_the_conduction_band_bottom_percent": {"C 2p": 68, "N 2p": 26, "Mn 3d": 1, "the rest": 3}, "shares_of_the_highest_filled_state_percent": {"Mn 3d": 64, "N 2p": 12, "O 2p": 11, "C 2p": 3, "H 1s": 1, "P 3p": 1, "the rest": 8}, "shares_of_the_lowest_empty_state_percent": {"C 2p": 68, "N 2p": 25, "Mn 3d": 3, "O 2p": 1, "the rest": 3}, "other_spins_edge_below_the_valence_band_top_eV": 2.48, "other_spins_edge_above_the_conduction_band_bottom_eV": 0.02, "top_and_bottom_have_opposite_spins": true}, "structure": {"cell": {"a": 6.561, "b": 8.665, "c": 10.166, "alpha": 78.41, "beta": 84.64, "gamma": 80.74}, "sites": [["N", "2i", 0.1971, 0.9823, 0.8096], ["H", "2i", 0.0271, 0.0884, 0.2838], ["H", "2i", 0.0227, 0.5227, 0.8123], ["H", "2i", 0.032, 0.5389, 0.636], ["H", "2i", 0.0251, 0.2871, 0.0374], ["H", "2i", 0.0766, 0.349, 0.7416], ["H", "2i", 0.1712, 0.9213, 0.4972], ["H", "2i", 0.1885, 0.7221, 0.3866], ["H", "2i", 0.2587, 0.2479, -0.0084], ["H", "2i", 0.2699, 0.5279, 0.4763], ["H", "2i", 0.3184, 0.5113, 0.9571], ["H", "2i", 0.3126, 0.2975, 0.3676], ["H", "2i", 0.3453, 0.3167, 0.191], ["H", "2i", 0.3373, 0.9379, 0.32], ["H", "2i", 0.4465, 0.0466, 0.8857], ["H", "2i", 0.4527, 0.6357, 0.3747], ["H", "2i", 0.5337, 0.3715, 0.2802], ["Mn", "1a", 0, 0, 0], ["C", "2i", 0.0152, 0.5327, 0.2679], ["C", "2i", 0.1256, 0.9476, 0.7015], ["C", "2i", 0.2385, 0.9533, 0.5792], ["C", "2i", 0.2475, 0.5397, 0.2642], ["C", "2i", 0.2932, 0.6115, 0.3821], ["C", "2i", 0.3681, 0.3718, 0.2751], ["C", "2i", 0.3879, 0.021, 0.7974], ["C", "2i", 0.4371, 0.9966, 0.5644], ["C", "2i", 0.4891, 0.9703, 0.3213], ["P", "2i", 0.3278, 0.6655, 0.1075], ["O", "2i", 0.1407, 0.2002, 0.0419], ["O", "2i", 0.2296, 0.8354, 0.1074], ["O", "2i", 0.2325, 0.6062, 0.9908], ["O", "2i", 0.4377, 0.3612, 0.9116]], "relaxed_in": "r²SCAN+rVV10", "starting_structure": "a measured one from the Crystallography Open Database"}, "ground_state": {"method": "r²SCAN+rVV10", "program": "our DFT code", "energy_above_hull_meV_per_atom": 115, "magnetic_order": "ferromagnetic", "kind_of_order_is_decided_in_this_method": false}, "notes_on_the_results": {"notes": ["What a shell has below the lowest energy that is counted, as in the 2s bands of N, O and F, is left out, so its count can be short. That limit may run through a band here, so the marks and centres of H 1s and P 3p may depend on it.", "The remaining notes are on the crystal's structure and ground state.", "Its volume ends 7% smaller than in the measured structure from which it began. The calculation leaves out thermal and zero-point expansion.", "The magnetic order is undecided, since the lowest states are too close to rank with confidence."]}, "run_times": {"this_property": ["Our DFT code, r²SCAN+rVV10 single point with density of states (63 atoms, 60 k-points, 378-point k-mesh for the density of states, spin-polarised): 14 min on 16 vCPUs (AMD EPYC)."]}}